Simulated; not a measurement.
{"formula": "Pb2As3O6Br", "space_group": "P2_1/m", "property": "Seebeck coefficient against doping and temperature", "of": {"carriers": "holes"}, "method": {"name": "Boltzmann equation at a constant relaxation time, on HSE06's bands with spin–orbit coupling, as our own script fitted them to its levels and r²SCAN's", "program": "The DFT code and BoltzTraP2 26.3.1", "known_error": "In our only tests with gaps over 1 eV in r²SCAN, on three oxides and TiCoSb, whose gaps reach 2.2 eV, it fell short of all 14 measured coefficients, typically by a third. Our checks add no k-points between the lines that a note describes, so a value can occasionally be off by several times what they show, above all where many bands cross near an edge, as in a supercell."}, "notes": ["Each mass is that of one parabolic band with as many holes and the same conductivity or Seebeck coefficient.", "The values without an axis are for grains of all orientations side by side. In so low a symmetry the axes are the conductivity's principal ones, which are found anew at each doping and temperature.", "While one sign of carrier conducts, the coefficient depends on how the relaxation time changes with energy, and not on its length. The second set of values has scattering in proportion to the density of states, which in doped crystals missed measurements by more, nearly always falling short, and sometimes had the wrong sign.", "Doping only moves the Fermi level in the static crystal's bands, which is crude at 10²¹ per cm³. Phonon drag and polarons are left out, and whether the crystal can be so doped or so heated isn't calculated.", "The remaining notes are on the crystal's structure and ground state.", "The gap in r²SCAN is typically 20 to 30% too narrow, by our tests.", "With spin–orbit coupling a gap in r²SCAN is usually too narrow, so it needn't be nearer the real one than the gap without."], "caution": "Some of these results are doubtful; see the notes after them.", "structure": {"cell": {"a": 8.344, "b": 5.378, "c": 10.776, "beta": 107.48}, "sites": [["Pb", "2e", 0.0315, 0.25, 0.221], ["Pb", "2e", 0.157, 0.25, 0.6076], ["As", "2e", 0.6002, 0.25, 0.1845], ["As", "2e", 0.6037, 0.25, 0.8352], ["As", "2e", 0.7346, 0.25, 0.5831], ["O", "2e", 0.7655, 0.25, 0.7597], ["O", "2e", 0.7998, 0.25, 0.2977], ["O", "4f", 0.1185, 0.509, 0.4087], ["O", "4f", 0.4809, 0.0032, 0.7368], ["Br", "2e", 0.1919, 0.25, 0.9236]], "relaxed_in": "r²SCAN", "starting_structure": "a calculated one from the Materials Project"}, "values": {"net_doping_per_cm3": [1e+18, 1e+19, 1e+20, 1e+21], "seebeck_coefficient_microvolt_per_K": {"300 K": [622, 425, 233, 78], "600 K": [717, 519, 322, 141], "900 K": [772, 574, 376, 188]}, "seebeck_coefficient_with_scattering_by_density_of_states_microvolt_per_K": {"300 K": [565, 367, 172, 16], "600 K": [656, 457, 261, 84], "900 K": [718, 519, 322, 140]}, "seebeck_coefficient_by_axis_microvolt_per_K": {"best conducting": {"300 K": [608, 410, 218, 82], "600 K": [714, 516, 320, 129], "900 K": [779, 581, 384, 200]}, "second": {"300 K": [611, 413, 225, 69], "600 K": [721, 522, 324, 148], "900 K": [767, 568, 371, 182]}, "third": {"300 K": [654, 456, 258, 83], "600 K": [717, 518, 323, 147], "900 K": [769, 571, 373, 180]}}, "conductivity_over_relaxation_time_1e18_per_ohm_m_s": {"300 K": [0.01, 0.1, 0.97, 6.6], "600 K": [0.0063, 0.063, 0.61, 4.8], "900 K": [0.0046, 0.046, 0.45, 3.9]}, "conductivity_over_relaxation_time_by_axis_1e18_per_ohm_m_s": {"best conducting": {"300 K": [0.012, 0.12, 1.1, 7.8], "600 K": [0.0066, 0.065, 0.63, 5.1], "900 K": [0.0048, 0.048, 0.47, 4.1]}, "second": {"300 K": [0.01, 0.1, 0.95, 6.2], "600 K": [0.0064, 0.064, 0.63, 4.8], "900 K": [0.0046, 0.046, 0.45, 3.9]}, "third": {"300 K": [0.0088, 0.088, 0.89, 5.7], "600 K": [0.0059, 0.059, 0.57, 4.4], "900 K": [0.0043, 0.043, 0.42, 3.6]}}, "fermi_level_below_the_valence_band_top_eV": {"300 K": [-0.13, -0.07, 0.0, 0.09], "600 K": [-0.32, -0.2, -0.08, 0.06], "900 K": [-0.54, -0.36, -0.18, 0.01]}, "conductivity_mass_in_electron_masses": {"300 K": [2.8, 2.8, 2.9, 4.3], "600 K": [4.5, 4.5, 4.6, 5.9], "900 K": [6.2, 6.2, 6.3, 7.3]}, "seebeck_mass_in_electron_masses": {"300 K": [2.7, 2.7, 2.7, 2.7], "600 K": [2.8, 2.8, 2.8, 2.8], "900 K": [2.9, 2.9, 2.9, 2.9]}, "highest_power_factor_over_relaxation_time_1e10_W_per_m_K2_s": {"300 K": 6.0, "600 K": 10, "900 K": 14}, "doping_at_that_power_factor_per_cm3": {"300 K": 3e+20, "600 K": 6e+20, "900 K": 1e+21}, "seebeck_coefficient_at_that_power_factor_microvolt_per_K": {"300 K": 161, "600 K": 180, "900 K": 188}, "gap_of_these_bands_eV": 4.06}, "ground_state": {"method": "r²SCAN", "program": "dft", "energy_above_hull_meV_per_atom": 0, "magnetic_order": "none"}, "notes_on_the_results": {"notes": ["The bands are r²SCAN's, corrected by a fit to HSE06's own levels at 36 k-points. Near the edges the fit misses a point that is left out of it by about 3 meV, on average.", "The bands have a gap of 4.06 eV, against a gap of 3.41 eV in r²SCAN with spin–orbit coupling.", "Within 0.3 eV of their top, the valence bands have maxima at the zone-boundary point k = (0.5, 0, 0) (one valley), at the zone-boundary point k = (0, 0.5, 0) (one valley, shared by 2 bands, 0.12 eV lower), at the zone-boundary point k = (0.5, 0, −0.5) (one valley, 0.19 eV lower), at Γ (one valley, 0.22 eV lower) and further off at other points. Here k is in the reciprocal axes of the conventional cell. Valleys with a barrier of under 15 meV between them count as one. Where two bands cross, the interpolation can make the crossing look like a valley.", "The sums count the calculated bands' states within 1.2 eV of the band edges, with BoltzTraP2's limit on the Fermi function's argument (fd._FD_XMAX) set to 60. For the second set, our script finds the mean squared velocity at each energy in bins of 0.005 meV, on up to eight randomly shifted k-meshes.", "BoltzTraP2 interpolated the bands from 332 k-points that symmetry leaves distinct, and misses further points near the edges by about 1 meV. The crystal's lattice planes lie up to 10.3 Å apart, so each k-point near a band edge was put on a line of 12 across the zone, at right angles to those planes. As a check, the sums were repeated with lines of half as many, and with a Fourier series that is smoother from one line to the next, each time with other random shifts. That changes the given tables of Seebeck coefficients and conductivities by 3% or less, with a coefficient's size taken as at least 86 μV/K and at most 500.", "The highest power factor is sought among the dopings of 10¹⁷ to 10²¹ per cm³ that give the coefficient the carriers' own sign, and leave the Fermi level within 0.5 eV of the gap. At 900 K it is still rising at one of those limits."]}, "run_times": {"this_property": ["r²SCAN+SOC single point with band energies, 5 runs (24 atoms, 24 k-points): from 27 s (bands at 6 k-points) to 96 s (bands at 54 k-points) on 16 vCPUs (Intel Xeon), summing to 5.1 min.", "Gaussian-process model of a hybrid's correction to the bands, 3 runs: 1 to 2 s each on 4 vCPUs (Intel Xeon), summing to 4 s.", "HSE06+SOC single point with band energies, 5 runs (24 atoms, 12 k-points, bands at 6 k-points, light settings): 3.4 to 6.7 min each on 32 vCPUs (Intel Xeon), summing to 22 min.", "r²SCAN+SOC single point with band energies, 4 runs (24 atoms, 24 k-points, bands at 53 k-points): 54 s to 3.3 min each on 16 vCPUs (Intel Xeon), summing to 7.0 min.", "BoltzTraP2, band interpolation and Boltzmann transport, 3 runs (24 atoms, 17 bands): from 18 s to 22 s (both of those: 332 irreducible k-points) on 4 vCPUs (AMD EPYC), summing to 61 s.", "BoltzTraP2, band interpolation and search for valleys (24 atoms, 17 bands, 126 irreducible k-points): 3 s on 4 vCPUs (AMD EPYC).", "Together these used 15 vCPU-hours."]}}